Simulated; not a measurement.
{"material": "amorphous Sb₄₈Si₁₅Te₃₇", "family": "selector and phase-change alloys", "design": {"base": "Sb", "second": "Si", "second_percent": 15, "third": "Te", "third_percent": 37, "fourth": null, "fourth_percent": 0}, "nominal_atomic_percent": {"Sb": 48.0, "Si": 15.0, "Te": 37.0}, "method": "One cell of this glass, which learned potentials quenched from the melt and DFT then relaxed. One cell's values scatter about the glass's. The melts were cooled under a load, which was chosen to bring six trial glasses near their measured densities. So fast a quench leaves more disorder than a real glass has, and the composition may really crystallise or unmix. VASP then calculated the cells in r²SCAN+rVV10 at one k-point, without spin. A cell counts as relaxed if no force is over 0.15 eV/Å. A learned potential proposes how the ions follow a strain or a field, and directions in which it slides are pinned. That can leave one cell's modulus a fifth too high. The moduli are Voigt's averages, an upper bound. Neighbours are counted within 0.4 Å of the sum of their covalent radii but not across four-membered rings, and their means are over the atoms. The mean bond length averages each kind of bond's median. The formation energy is from the elements' crystals and molecules, whose runs had their own cutoff and k-meshes, with no correction. The electrons' responses are plain r²SCAN's. The spectrum is of independent electrons on a finer mesh, with the empty bands raised by HSE06's shift. Tauc's line is fitted where α is 100,000 to 400,000 per cm. The index is at 1550 nm, from that spectrum alone. The index leaves out the defects' absorption, below the Tauc gap or under 0.25 eV in r²SCAN. A nearly gapless cell's index can be a fifth from the others'.", "check_against_measurements": {"summary": "Against measurements on chalcogenide films and glasses, this method's mean error, and its root-mean-square error in a change, were: density 3% low and 4% (32 cases, and 1 with no value); Young's modulus 14% low and 20% (32 cases); index 7% high and 11% (18 cases); dielectric constant κ 4% high and 24% (8 cases, and 2 with no value); Tauc gap 22% low and 29% (27 cases). Over amorphous materials of all sorts, they were 1% high and 2% for 50 bond lengths, and 1% high and 13% for 53 coordination numbers. Between like materials the Tauc gap did no better than predicting no change. There were too few cases to judge dielectric constant κ. No formation energy or thermal conductivity was compared.", "properties": {"density": {"bar": "met", "least_change_taken_as_resolved": "10%"}, "Young's modulus": {"bar": "missed, with an error in a change of 20%, against a bar of 13% and 44% for predicting no change", "least_change_taken_as_resolved": "22%"}, "refractive index": {"bar": "missed, with an error in a change of 11%, against a bar of 3.5% and 22% for predicting no change", "least_change_taken_as_resolved": "13%"}, "mean bond length": {"bar": "missed, with an error in a change of 2.7% among films, against a bar of 2% and 22% for predicting no change", "least_change_taken_as_resolved": "4%"}, "mean coordination number": {"bar": "missed, with an error in a change of 13% (15% among films), against a bar of 10% and 69% for predicting no change", "least_change_taken_as_resolved": "17%"}}, "failed": {"Tauc gap, between like materials": "an error in a change of 29%, against a bar of 9% and 24% for predicting no change"}}, "atoms_in_the_cell": {"Sb": 48, "Si": 15, "Te": 37}, "density_g_per_cm3": 5.534, "youngs_modulus_gpa": 26.232, "mean_coordination": 2.94, "mean_bond_length_angstrom": 2.778, "formation_energy_ev_per_atom": 0.069, "bulk_modulus_gpa": 23.298, "shear_modulus_gpa": 9.994, "failures": [], "structure_from_the_learned_potential": {"cubic_cell_side_angstrom": 14.772, "positions_angstrom": {"Sb": [[14.45, 1.117, 2.424], [10.845, 5.461, 14.547], [13.409, 11.528, 3.618], [3.907, 8.608, 5.295], [9.532, 2.278, 10.667], [1.389, 13.639, 3.267], [12.646, 4.032, 8.645], [13.371, 12.867, 14.02], [4.002, 14.415, 2.164], [1.859, 14.691, 11.262], [4.124, 12.042, 0.077], [14.519, 5.15, 1.508], [12.93, 1.453, 4.894], [13.44, 2.112, 12.369], [11.941, 4.402, 11.409], [10.468, 5.918, 7.998], [7.354, 0.236, 13.433], [1.573, 3.715, 9.755], [14.481, 3.827, 5.449], [4.007, 0.906, 4.78], [5.326, 5.891, 12.659], [1.422, 9.474, 1.517], [12.53, 10.22, 13.223], [12.814, 5.732, 3.767], [7.218, 0.398, 10.396], [1.394, 3.324, 3.066], [6.01, 6.961, 4.147], [14.53, 1.37, 9.83], [1.05, 0.349, 14.017], [2.329, 7.878, 10.788], [13.856, 6.163, 12.729], [7.914, 7.609, 0.453], [1.023, 12.356, 0.662], [8.81, 3.746, 13.445], [3.228, 1.828, 0.535], [14.25, 7.782, 10.392], [12.405, 12.593, 6.166], [6.933, 12.322, 14.279], [9.677, 1.183, 0.096], [11.19, 3.35, 3.5], [8.249, 6.183, 11.795], [5.079, 8.428, 7.995], [9.862, 8.741, 4.032], [4.019, 4.65, 6.32], [7.202, 9.218, 2.774], [2.685, 7.075, 13.519], [0.05, 5.828, 8.381], [6.116, 14.411, 6.314]], "Si": [[5.513, 2.057, 14.011], [5.107, 10.383, 11.392], [9.25, 9.818, 7.534], [10.241, 11.732, 1.187], [7.823, 11.005, 8.973], [9.079, 1.925, 6.637], [13.022, 10.968, 8.143], [1.952, 11.431, 8.963], [2.37, 13.112, 7.381], [11.447, 10.153, 2.468], [3.623, 9.869, 9.643], [6.886, 3.569, 0.407], [6.056, 5.76, 0.409], [11.413, 9.251, 8.264], [0.772, 12.335, 10.783]], "Te": [[0.463, 9.802, 7.715], [7.432, 9.481, 10.948], [11.206, 0.343, 12.246], [3.952, 14.74, 8.461], [1.3, 4.464, 12.751], [9.571, 6.058, 2.22], [9.032, 13.162, 9.463], [2.126, 6.419, 5.196], [8.058, 7.711, 6.916], [9.41, 4.273, 5.702], [8.957, 0.179, 4.917], [4.87, 9.242, 13.659], [12.528, 3.25, 0.637], [4.172, 6.293, 1.955], [4.949, 3.136, 11.805], [9.586, 11.259, 5.486], [5.234, 3.315, 4.091], [2.109, 2.639, 6.963], [4.953, 12.83, 11.734], [7.794, 2.146, 2.253], [3.894, 5.985, 9.394], [5.734, 11.306, 7.637], [0.278, 9.246, 4.064], [0.147, 14.223, 6.8], [12.718, 8.685, 0.832], [10.965, 7.956, 10.394], [12.382, 7.755, 6.491], [1.149, 10.661, 12.596], [13.038, 12.446, 10.208], [3.337, 12.177, 5.293], [6.773, 2.05, 7.688], [10.856, 1.259, 8.259], [11.751, 13.781, 1.413], [9.806, 11.015, 13.597], [8.096, 12.576, 2.162], [3.983, 10.39, 2.391], [8.016, 4.72, 9.467]]}}, "structure_relaxed_by_dft": {"cubic_cell_side_angstrom": 14.883, "positions_angstrom": {"Sb": [[14.488, 1.113, 2.33], [10.907, 5.666, 14.764], [13.441, 11.63, 3.632], [3.86, 8.615, 5.382], [9.634, 2.317, 10.704], [1.28, 13.759, 3.254], [12.763, 4.143, 8.846], [13.431, 12.94, 14.011], [3.938, 14.434, 2.2], [1.848, 14.799, 11.255], [4.195, 12.115, 0.177], [14.547, 5.335, 1.702], [13.027, 1.41, 4.85], [13.559, 2.102, 12.505], [12.095, 4.461, 11.595], [10.554, 6.031, 8.122], [7.493, 0.246, 13.507], [1.667, 3.63, 9.949], [14.701, 3.702, 5.411], [4.04, 0.816, 4.809], [5.373, 5.85, 12.797], [1.292, 9.594, 1.426], [12.574, 10.247, 13.323], [12.917, 5.727, 4.045], [7.351, 0.431, 10.432], [1.378, 3.309, 2.971], [6.034, 6.992, 4.213], [14.553, 1.437, 9.882], [1.203, 0.298, 14.054], [2.45, 7.994, 10.839], [14.011, 6.213, 12.844], [7.993, 7.646, 0.578], [0.968, 12.505, 0.636], [8.957, 3.871, 13.561], [3.375, 1.754, 0.48], [14.509, 7.781, 10.469], [12.552, 12.696, 6.208], [6.978, 12.457, 14.386], [9.837, 1.285, 0.052], [11.268, 3.405, 3.566], [8.244, 6.243, 11.823], [5.1, 8.448, 8.061], [9.849, 8.844, 4.127], [4.01, 4.592, 6.316], [7.193, 9.289, 2.835], [2.821, 7.12, 13.559], [0.196, 5.727, 8.562], [6.198, 14.479, 6.328]], "Si": [[5.664, 2.072, 14.108], [5.136, 10.556, 11.447], [9.285, 9.975, 7.589], [10.271, 11.761, 1.184], [7.874, 11.132, 9.079], [9.18, 1.902, 6.687], [13.121, 11.068, 8.214], [1.97, 11.53, 8.987], [2.418, 13.157, 7.36], [11.464, 10.225, 2.524], [3.744, 10.058, 9.607], [7.005, 3.616, 0.405], [6.112, 5.775, 0.472], [11.444, 9.406, 8.335], [0.797, 12.404, 10.841]], "Te": [[0.451, 9.881, 7.784], [7.475, 9.632, 11.07], [11.256, 0.423, 12.273], [3.98, 14.868, 8.432], [1.357, 4.492, 12.924], [9.616, 6.108, 2.354], [9.112, 13.29, 9.407], [2.08, 6.424, 5.283], [8.15, 7.825, 6.971], [9.534, 4.259, 5.78], [9.008, 0.175, 4.948], [4.898, 9.363, 13.711], [12.623, 3.479, 0.628], [4.212, 6.293, 2.031], [4.963, 3.135, 11.904], [9.609, 11.39, 5.507], [5.182, 3.24, 4.075], [2.1, 2.56, 7.034], [4.941, 12.987, 11.882], [7.957, 2.215, 2.243], [3.952, 6.018, 9.443], [5.728, 11.422, 7.8], [0.246, 9.378, 4.025], [0.158, 14.256, 6.852], [12.807, 8.798, 0.89], [10.919, 8.064, 10.42], [12.395, 7.835, 6.61], [1.151, 10.673, 12.62], [13.167, 12.553, 10.269], [3.436, 12.25, 5.287], [6.834, 1.993, 7.727], [10.935, 1.249, 8.35], [11.789, 13.861, 1.264], [9.855, 10.916, 13.724], [8.137, 12.652, 2.149], [3.899, 10.381, 2.386], [7.999, 4.827, 9.515]]}}, "run_times": ["melt and quench on a learned NEP in LAMMPS, and an anneal on PET-MAD-S 1.6, 6 runs (100 atoms): 631 to 1,046 s each on 4 vCPUs (AMD EPYC, Intel Xeon).", "r²SCAN+rVV10 relaxation in VASP, 6 runs (100 atoms): 631 to 1,108 s each on 16 vCPUs (AMD EPYC, Intel Xeon).", "r²SCAN response to a field in VASP (100 atoms): 2,488 s on 16 vCPUs (AMD EPYC).", "r²SCAN+rVV10 force constants in VASP (100 atoms): 532 s on 16 vCPUs (AMD EPYC).", "r²SCAN+rVV10 elastic constants in VASP, 6 runs (100 atoms): 761 to 1,614 s each on 16 vCPUs (AMD EPYC, Intel Xeon).", "HSE06 levels in VASP, 4 runs (100 atoms): 135 to 379 s each on 16 vCPUs (AMD EPYC, Intel Xeon).", "r²SCAN optical spectrum in VASP, 4 runs (100 atoms): 404 to 729 s each on 16 vCPUs (AMD EPYC, Intel Xeon).", "r²SCAN response to a field in VASP, with no result, 3 runs: 63 to 10,482 s each on 16 vCPUs (AMD EPYC, Intel Xeon)."]}